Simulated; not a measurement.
{"series": "Core levels after adsorption of SiMe3(NEt2) on the metals, nitrides and oxides that meet in selective deposition", "what_changes": "the surface", "about": "These values are gathered from the members' own records, and the series may have further members that aren't given here. A pair of members is compared in the methods that have both. The methods disagree on it if two put it in opposite orders, each by more than any stated margin, and it's otherwise too close to tell if one is within that margin. Signs are counted likewise. A percentage is null where the mean size is within the margin. Agreement between methods doesn't show that they're right.", "quantities": [{"quantity": "Si 2p3/2 binding energy from the Fermi level, in eV", "methods_and_checks": ["Plane-wave PAW DFT in VASP 6.6.1, as the difference of total energies with and without a core hole, corrected on a surface for the hole's periodic images. Each functional takes the same structure, which r²SCAN+rVV10 in our DFT code relaxed, mostly from a learned potential's proposal. Each element's binding energies are tied to one measured line, so the functionals' agreement on their size shows little, and it's their changes between members that test them. The runs have a frozen core, and on our test molecules r²SCAN's 2p shifts of Al, Si, P and S were on average 6 to 7% larger than all-electron PySCF's, by up to 0.6 eV, and some metals' were off by as large a share or more. A small shift whose initial- and final-state parts nearly cancel can be off by a larger one. A member with unlike atoms of an element gives the sort that its note names. Unless the quantity names an element, that atom can be of another element from one member to the next, as the one that binds comes first. Outside metals each face has its own zero, its vacuum level, so a change of binding energy between faces includes that of their potentials, and spectra wouldn't show it as it stands. Members can differ in their site and coverage, and their own records have the known errors."], "members": [{"member": "bare Ru(0001)", "note": "2p3/2 of Si in SiMe3(NEt2), bonded to N and 3 C; its own record has a doubt; its sort is unchecked against measurements. With a hole in every cell the work function is under 2 eV, so the species probably draws too many electrons.", "r²SCAN": 101.13, "RPBE": 101.07, "PBEsol": 100.98}, {"member": "Ru(0001), with a quarter layer of O in hcp hollows (2×2)", "note": "2p3/2 of Si in SiMe3(NEt2), bonded to N and 3 C; its own record has a doubt; its sort is unchecked against measurements. With a hole in every cell the work function is under 2 eV, so the species probably draws too many electrons.", "r²SCAN": 100.46, "RPBE": 100.5, "PBEsol": 100.42}, {"member": "bare Mo(110)", "note": "2p3/2 of Si in SiMe3(NEt2), bonded to N and 3 C; its own record has a doubt; its sort is unchecked against measurements. With a hole in every cell the work function is under 2 eV, so the species probably draws too many electrons.", "r²SCAN": 101.37, "RPBE": 101.31, "PBEsol": 101.24}, {"member": "bare W(110)", "note": "2p3/2 of Si in SiMe3(NEt2), bonded to N and 3 C; its own record has a doubt; its sort is unchecked against measurements. With a hole in every cell the work function is under 2 eV, so the species probably draws too many electrons.", "r²SCAN": 101.27, "RPBE": 101.24, "PBEsol": 101.18}], "agreement": {"margin": 0.1, "all methods": {"on_each_member's_sign": {"agree": 4, "disagree": 0}, "on_each_pair's_order": {"agree": 5, "disagree": 0, "too_close_to_tell": 1}}, "RPBE against r²SCAN": {"on_each_member's_sign": {"agree": 4, "disagree": 0}, "on_each_pair's_order": {"agree": 5, "disagree": 0, "too_close_to_tell": 1}, "mean_difference": -0.0275, "mean_absolute_difference_as_percent_of_the_mean_size": 0.0, "mean_absolute_difference_in_changes_between_members_as_percent_of_their_mean_size": 11.5}, "PBEsol against r²SCAN": {"on_each_member's_sign": {"agree": 4, "disagree": 0}, "on_each_pair's_order": {"agree": 5, "disagree": 0, "too_close_to_tell": 1}, "mean_difference": -0.102, "mean_absolute_difference_as_percent_of_the_mean_size": 0.1, "mean_absolute_difference_in_changes_between_members_as_percent_of_their_mean_size": 12.9}}}, {"quantity": "shift from free SiMe3(NEt2)'s Si bonded to N and 3 C, in eV", "methods_and_checks": ["Plane-wave PAW DFT in VASP 6.6.1, as the difference of total energies with and without a core hole, corrected on a surface for the hole's periodic images. Each functional takes the same structure, which r²SCAN+rVV10 in our DFT code relaxed, mostly from a learned potential's proposal. Each element's binding energies are tied to one measured line, so the functionals' agreement on their size shows little, and it's their changes between members that test them. The runs have a frozen core, and on our test molecules r²SCAN's 2p shifts of Al, Si, P and S were on average 6 to 7% larger than all-electron PySCF's, by up to 0.6 eV, and some metals' were off by as large a share or more. A small shift whose initial- and final-state parts nearly cancel can be off by a larger one. A member with unlike atoms of an element gives the sort that its note names. Unless the quantity names an element, that atom can be of another element from one member to the next, as the one that binds comes first. Outside metals each face has its own zero, its vacuum level, so a change of binding energy between faces includes that of their potentials, and spectra wouldn't show it as it stands. Members can differ in their site and coverage, and their own records have the known errors."], "members": [{"member": "bare Ru(0001)", "note": "2p3/2 of Si in SiMe3(NEt2), bonded to N and 3 C; counted from free SiMe3(NEt2)'s Si bonded to N and 3 C; its own record has a doubt; its sort is unchecked against measurements. With a hole in every cell the work function is under 2 eV, so the species probably draws too many electrons.", "r²SCAN": 0.42, "RPBE": 0.25, "PBEsol": 0.39}, {"member": "Ru(0001), with a quarter layer of O in hcp hollows (2×2)", "note": "2p3/2 of Si in SiMe3(NEt2), bonded to N and 3 C; counted from free SiMe3(NEt2)'s Si bonded to N and 3 C; its own record has a doubt; its sort is unchecked against measurements. With a hole in every cell the work function is under 2 eV, so the species probably draws too many electrons.", "r²SCAN": -0.08, "RPBE": -0.16, "PBEsol": -0.04}, {"member": "bare Mo(110)", "note": "2p3/2 of Si in SiMe3(NEt2), bonded to N and 3 C; counted from free SiMe3(NEt2)'s Si bonded to N and 3 C; its own record has a doubt; its sort is unchecked against measurements. With a hole in every cell the work function is under 2 eV, so the species probably draws too many electrons.", "r²SCAN": 0.25, "RPBE": 0.08, "PBEsol": 0.22}, {"member": "bare W(110)", "note": "2p3/2 of Si in SiMe3(NEt2), bonded to N and 3 C; counted from free SiMe3(NEt2)'s Si bonded to N and 3 C; its own record has a doubt; its sort is unchecked against measurements. With a hole in every cell the work function is under 2 eV, so the species probably draws too many electrons.", "r²SCAN": 0.43, "RPBE": 0.24, "PBEsol": 0.33}, {"member": "hydroxylated α-Al₂O₃(0001), with 15.3 bridging OH per nm²", "note": "2p3/2 of Si in SiMe3(NEt2) (which has no bond to the surface), bonded to N and 3 C; counted from free SiMe3(NEt2)'s Si bonded to N and 3 C; its sort is unchecked against measurements", "r²SCAN": -0.61, "HSE06": -0.61, "PBEsol": -0.63}, {"member": "amorphous SiO₂ with 4.1 OH per nm²", "note": "2p3/2 of Si in SiMe3(NEt2) (which has no bond to the surface), bonded to N and 3 C; counted from free SiMe3(NEt2)'s Si bonded to N and 3 C; its sort is unchecked against measurements", "r²SCAN": 0.31, "HSE06": 0.3, "PBEsol": 0.26}, {"member": "α-cristobalite SiO₂(101) with 4.9 single silanols per nm²", "note": "2p3/2 of Si in SiMe3(NEt2) (which has no bond to the surface), bonded to N and 3 C; counted from free SiMe3(NEt2)'s Si bonded to N and 3 C; its sort is unchecked against measurements", "r²SCAN": 0.19, "HSE06": 0.18, "PBEsol": 0.15}], "agreement": {"margin": 0.1, "all methods": {"on_each_member's_sign": {"agree": 5, "disagree": 0, "too_close_to_tell": 2}, "on_each_pair's_order": {"agree": 17, "disagree": 0, "too_close_to_tell": 4}}, "PBEsol against r²SCAN": {"on_each_member's_sign": {"agree": 6, "disagree": 0, "too_close_to_tell": 1}, "on_each_pair's_order": {"agree": 17, "disagree": 0, "too_close_to_tell": 4}, "mean_difference": -0.0329, "mean_absolute_difference_as_percent_of_the_mean_size": 13.5, "mean_absolute_difference_in_changes_between_members_as_percent_of_their_mean_size": 11.6}, "RPBE against r²SCAN": {"on_each_member's_sign": {"agree": 2, "disagree": 0, "too_close_to_tell": 2}, "on_each_pair's_order": {"agree": 5, "disagree": 0, "too_close_to_tell": 1}, "mean_difference": -0.152, "mean_absolute_difference_as_percent_of_the_mean_size": 51.7, "mean_absolute_difference_in_changes_between_members_as_percent_of_their_mean_size": 19.4}, "HSE06 against r²SCAN": {"on_each_member's_sign": {"agree": 3, "disagree": 0}, "on_each_pair's_order": {"agree": 3, "disagree": 0}, "mean_difference": -0.00667, "mean_absolute_difference_as_percent_of_the_mean_size": 1.8, "mean_absolute_difference_in_changes_between_members_as_percent_of_their_mean_size": 1.1}}}, {"quantity": "N 1s binding energy from the Fermi level, in eV", "methods_and_checks": ["Plane-wave PAW DFT in VASP 6.6.1, as the difference of total energies with and without a core hole, corrected on a surface for the hole's periodic images. Each functional takes the same structure, which r²SCAN+rVV10 in our DFT code relaxed, mostly from a learned potential's proposal. Each element's binding energies are tied to one measured line, so the functionals' agreement on their size shows little, and it's their changes between members that test them. The runs have a frozen core, and on our test molecules r²SCAN's 2p shifts of Al, Si, P and S were on average 6 to 7% larger than all-electron PySCF's, by up to 0.6 eV, and some metals' were off by as large a share or more. A small shift whose initial- and final-state parts nearly cancel can be off by a larger one. A member with unlike atoms of an element gives the sort that its note names. Unless the quantity names an element, that atom can be of another element from one member to the next, as the one that binds comes first. Outside metals each face has its own zero, its vacuum level, so a change of binding energy between faces includes that of their potentials, and spectra wouldn't show it as it stands. Members can differ in their site and coverage, and their own records have the known errors."], "members": [{"member": "bare Ru(0001)", "note": "1s of N in SiMe3(NEt2), bonded to 2 C and Si, and to Ru of the surface; its sort is unchecked against measurements", "r²SCAN": 399.08, "RPBE": 399.06, "PBEsol": 399.14}, {"member": "Ru(0001), with a quarter layer of O in hcp hollows (2×2)", "note": "1s of N in SiMe3(NEt2), bonded to 2 C and Si; its own record has a doubt; its sort is unchecked against measurements. With a hole in every cell the work function is under 2 eV, so the species probably draws too many electrons.", "r²SCAN": 398.02, "RPBE": 398.08, "PBEsol": 398.13}, {"member": "bare Mo(110)", "note": "1s of N in SiMe3(NEt2), bonded to 2 C and Si, and to Mo of the surface; its sort is unchecked against measurements", "r²SCAN": 399.34, "RPBE": 399.32, "PBEsol": 399.4}, {"member": "bare W(110)", "note": "1s of N in SiMe3(NEt2), bonded to 2 C and Si, and to W of the surface; its sort is unchecked against measurements", "r²SCAN": 399.31, "RPBE": 399.32, "PBEsol": 399.42}], "agreement": {"margin": 0.1, "all methods": {"on_each_member's_sign": {"agree": 4, "disagree": 0}, "on_each_pair's_order": {"agree": 5, "disagree": 0, "too_close_to_tell": 1}}, "RPBE against r²SCAN": {"on_each_member's_sign": {"agree": 4, "disagree": 0}, "on_each_pair's_order": {"agree": 5, "disagree": 0, "too_close_to_tell": 1}, "mean_difference": 0.0075, "mean_absolute_difference_as_percent_of_the_mean_size": 0.0, "mean_absolute_difference_in_changes_between_members_as_percent_of_their_mean_size": 6.4}, "PBEsol against r²SCAN": {"on_each_member's_sign": {"agree": 4, "disagree": 0}, "on_each_pair's_order": {"agree": 5, "disagree": 0, "too_close_to_tell": 1}, "mean_difference": 0.085, "mean_absolute_difference_as_percent_of_the_mean_size": 0.0, "mean_absolute_difference_in_changes_between_members_as_percent_of_their_mean_size": 4.8}}}, {"quantity": "shift from free SiMe3(NEt2)'s N bonded to 2 C and Si, in eV", "methods_and_checks": ["Plane-wave PAW DFT in VASP 6.6.1, as the difference of total energies with and without a core hole, corrected on a surface for the hole's periodic images. Each functional takes the same structure, which r²SCAN+rVV10 in our DFT code relaxed, mostly from a learned potential's proposal. Each element's binding energies are tied to one measured line, so the functionals' agreement on their size shows little, and it's their changes between members that test them. The runs have a frozen core, and on our test molecules r²SCAN's 2p shifts of Al, Si, P and S were on average 6 to 7% larger than all-electron PySCF's, by up to 0.6 eV, and some metals' were off by as large a share or more. A small shift whose initial- and final-state parts nearly cancel can be off by a larger one. A member with unlike atoms of an element gives the sort that its note names. Unless the quantity names an element, that atom can be of another element from one member to the next, as the one that binds comes first. Outside metals each face has its own zero, its vacuum level, so a change of binding energy between faces includes that of their potentials, and spectra wouldn't show it as it stands. Members can differ in their site and coverage, and their own records have the known errors."], "members": [{"member": "bare Ru(0001)", "note": "1s of N in SiMe3(NEt2), bonded to 2 C and Si, and to Ru of the surface; counted from free SiMe3(NEt2)'s N bonded to 2 C and Si; its sort is unchecked against measurements", "r²SCAN": 0.75, "RPBE": 0.59, "PBEsol": 0.77}, {"member": "Ru(0001), with a quarter layer of O in hcp hollows (2×2)", "note": "1s of N in SiMe3(NEt2), bonded to 2 C and Si; counted from free SiMe3(NEt2)'s N bonded to 2 C and Si; its own record has a doubt; its sort is unchecked against measurements. With a hole in every cell the work function is under 2 eV, so the species probably draws too many electrons.", "r²SCAN": -0.15, "RPBE": -0.23, "PBEsol": -0.12}, {"member": "bare Mo(110)", "note": "1s of N in SiMe3(NEt2), bonded to 2 C and Si, and to Mo of the surface; counted from free SiMe3(NEt2)'s N bonded to 2 C and Si; its sort is unchecked against measurements", "r²SCAN": 0.6, "RPBE": 0.43, "PBEsol": 0.6}, {"member": "bare W(110)", "note": "1s of N in SiMe3(NEt2), bonded to 2 C and Si, and to W of the surface; counted from free SiMe3(NEt2)'s N bonded to 2 C and Si; its sort is unchecked against measurements", "r²SCAN": 0.84, "RPBE": 0.67, "PBEsol": 0.79}, {"member": "hydroxylated α-Al₂O₃(0001), with 15.3 bridging OH per nm²", "note": "1s of N in SiMe3(NEt2) (which has no bond to the surface), bonded to 2 C and Si; counted from free SiMe3(NEt2)'s N bonded to 2 C and Si; its sort is unchecked against measurements", "r²SCAN": -0.56, "HSE06": -0.57, "PBEsol": -0.58}, {"member": "amorphous SiO₂ with 4.1 OH per nm²", "note": "1s of N in SiMe3(NEt2) (which has no bond to the surface), bonded to 2 C and Si; counted from free SiMe3(NEt2)'s N bonded to 2 C and Si; its sort is unchecked against measurements", "r²SCAN": 0.93, "HSE06": 0.91, "PBEsol": 0.89}, {"member": "α-cristobalite SiO₂(101) with 4.9 single silanols per nm²", "note": "1s of N in SiMe3(NEt2) (which has no bond to the surface), bonded to 2 C and Si; counted from free SiMe3(NEt2)'s N bonded to 2 C and Si; its sort is unchecked against measurements", "r²SCAN": 0.59, "HSE06": 0.59, "PBEsol": 0.56}], "agreement": {"margin": 0.1, "all methods": {"on_each_member's_sign": {"agree": 7, "disagree": 0}, "on_each_pair's_order": {"agree": 18, "disagree": 0, "too_close_to_tell": 3}}, "PBEsol against r²SCAN": {"on_each_member's_sign": {"agree": 7, "disagree": 0}, "on_each_pair's_order": {"agree": 18, "disagree": 0, "too_close_to_tell": 3}, "mean_difference": -0.0129, "mean_absolute_difference_as_percent_of_the_mean_size": 4.3, "mean_absolute_difference_in_changes_between_members_as_percent_of_their_mean_size": 5.9}, "RPBE against r²SCAN": {"on_each_member's_sign": {"agree": 4, "disagree": 0}, "on_each_pair's_order": {"agree": 5, "disagree": 0, "too_close_to_tell": 1}, "mean_difference": -0.145, "mean_absolute_difference_as_percent_of_the_mean_size": 24.8, "mean_absolute_difference_in_changes_between_members_as_percent_of_their_mean_size": 9.0}, "HSE06 against r²SCAN": {"on_each_member's_sign": {"agree": 3, "disagree": 0}, "on_each_pair's_order": {"agree": 3, "disagree": 0}, "mean_difference": -0.01, "mean_absolute_difference_as_percent_of_the_mean_size": 1.4, "mean_absolute_difference_in_changes_between_members_as_percent_of_their_mean_size": 1.3}}}, {"quantity": "C 1s binding energy from the Fermi level, in eV", "methods_and_checks": ["Plane-wave PAW DFT in VASP 6.6.1, as the difference of total energies with and without a core hole, corrected on a surface for the hole's periodic images. Each functional takes the same structure, which r²SCAN+rVV10 in our DFT code relaxed, mostly from a learned potential's proposal. Each element's binding energies are tied to one measured line, so the functionals' agreement on their size shows little, and it's their changes between members that test them. The runs have a frozen core, and on our test molecules r²SCAN's 2p shifts of Al, Si, P and S were on average 6 to 7% larger than all-electron PySCF's, by up to 0.6 eV, and some metals' were off by as large a share or more. A small shift whose initial- and final-state parts nearly cancel can be off by a larger one. A member with unlike atoms of an element gives the sort that its note names. Unless the quantity names an element, that atom can be of another element from one member to the next, as the one that binds comes first. Outside metals each face has its own zero, its vacuum level, so a change of binding energy between faces includes that of their potentials, and spectra wouldn't show it as it stands. Members can differ in their site and coverage, and their own records have the known errors."], "members": [{"member": "bare Ru(0001)", "note": "1s of C in SiMe3(NEt2), bonded to 2 H, N and C; its sort is unchecked against measurements", "r²SCAN": 285.75, "RPBE": 285.67, "PBEsol": 285.63}, {"member": "Ru(0001), with a quarter layer of O in hcp hollows (2×2)", "note": "1s of C in SiMe3(NEt2), bonded to 3 H and Si; the mean of 2 at 284.23 and 1 at 283.59 in r²SCAN; its own record has a doubt; its sort is unchecked against measurements. With a hole in every cell the work function is under 2 eV, so the species probably draws too many electrons.", "r²SCAN": 284.02, "RPBE": 284.11, "PBEsol": 284.03}, {"member": "bare Mo(110)", "note": "1s of C in SiMe3(NEt2), bonded to 2 H, N and C; its sort is unchecked against measurements", "r²SCAN": 286.05, "RPBE": 285.97, "PBEsol": 285.94}, {"member": "bare W(110)", "note": "1s of C in SiMe3(NEt2), bonded to 2 H, N and C; its sort is unchecked against measurements", "r²SCAN": 285.92, "RPBE": 285.85, "PBEsol": 285.84}]}, {"quantity": "shift from free SiMe3(NEt2)'s C bonded to 2 H, N and C, in eV", "methods_and_checks": ["Plane-wave PAW DFT in VASP 6.6.1, as the difference of total energies with and without a core hole, corrected on a surface for the hole's periodic images. Each functional takes the same structure, which r²SCAN+rVV10 in our DFT code relaxed, mostly from a learned potential's proposal. Each element's binding energies are tied to one measured line, so the functionals' agreement on their size shows little, and it's their changes between members that test them. The runs have a frozen core, and on our test molecules r²SCAN's 2p shifts of Al, Si, P and S were on average 6 to 7% larger than all-electron PySCF's, by up to 0.6 eV, and some metals' were off by as large a share or more. A small shift whose initial- and final-state parts nearly cancel can be off by a larger one. A member with unlike atoms of an element gives the sort that its note names. Unless the quantity names an element, that atom can be of another element from one member to the next, as the one that binds comes first. Outside metals each face has its own zero, its vacuum level, so a change of binding energy between faces includes that of their potentials, and spectra wouldn't show it as it stands. Members can differ in their site and coverage, and their own records have the known errors."], "members": [{"member": "bare Ru(0001)", "note": "1s of C in SiMe3(NEt2), bonded to 2 H, N and C; counted from free SiMe3(NEt2)'s C bonded to 2 H, N and C; its sort is unchecked against measurements", "r²SCAN": -0.33, "RPBE": -0.5, "PBEsol": -0.34}, {"member": "Ru(0001), with a quarter layer of O in hcp hollows (2×2)", "note": "1s of C in SiMe3(NEt2), bonded to 2 H, N and C; counted from free SiMe3(NEt2)'s C bonded to 2 H, N and C; its sort is unchecked against measurements", "r²SCAN": -0.64, "RPBE": -0.72, "PBEsol": -0.62}, {"member": "bare Mo(110)", "note": "1s of C in SiMe3(NEt2), bonded to 2 H, N and C; counted from free SiMe3(NEt2)'s C bonded to 2 H, N and C; its sort is unchecked against measurements", "r²SCAN": -0.44, "RPBE": -0.62, "PBEsol": -0.46}, {"member": "bare W(110)", "note": "1s of C in SiMe3(NEt2), bonded to 2 H, N and C; counted from free SiMe3(NEt2)'s C bonded to 2 H, N and C; its sort is unchecked against measurements", "r²SCAN": -0.29, "RPBE": -0.5, "PBEsol": -0.39}, {"member": "hydroxylated α-Al₂O₃(0001), with 15.3 bridging OH per nm²", "note": "1s of C in SiMe3(NEt2) (which has no bond to the surface), bonded to 2 H, N and C; counted from free SiMe3(NEt2)'s C bonded to 2 H, N and C; its sort is unchecked against measurements", "r²SCAN": -1.1, "HSE06": -1.09, "PBEsol": -1.13}, {"member": "amorphous SiO₂ with 4.1 OH per nm²", "note": "1s of C in SiMe3(NEt2) (which has no bond to the surface), bonded to 2 H, N and C; counted from free SiMe3(NEt2)'s C bonded to 2 H, N and C; its sort is unchecked against measurements", "r²SCAN": 0.37, "HSE06": 0.38, "PBEsol": 0.32}, {"member": "α-cristobalite SiO₂(101) with 4.9 single silanols per nm²", "note": "1s of C in SiMe3(NEt2) (which has no bond to the surface), bonded to 2 H, N and C; counted from free SiMe3(NEt2)'s C bonded to 2 H, N and C; its sort is unchecked against measurements", "r²SCAN": -0.04, "HSE06": -0.04, "PBEsol": -0.09}], "agreement": {"margin": 0.1, "all methods": {"on_each_member's_sign": {"agree": 6, "disagree": 0, "too_close_to_tell": 1}, "on_each_pair's_order": {"agree": 18, "disagree": 0, "too_close_to_tell": 3}}, "PBEsol against r²SCAN": {"on_each_member's_sign": {"agree": 6, "disagree": 0, "too_close_to_tell": 1}, "on_each_pair's_order": {"agree": 19, "disagree": 0, "too_close_to_tell": 2}, "mean_difference": -0.0343, "mean_absolute_difference_as_percent_of_the_mean_size": 8.7, "mean_absolute_difference_in_changes_between_members_as_percent_of_their_mean_size": 8.2}, "RPBE against r²SCAN": {"on_each_member's_sign": {"agree": 4, "disagree": 0}, "on_each_pair's_order": {"agree": 4, "disagree": 0, "too_close_to_tell": 2}, "mean_difference": -0.16, "mean_absolute_difference_as_percent_of_the_mean_size": 37.6, "mean_absolute_difference_in_changes_between_members_as_percent_of_their_mean_size": 34.5}, "HSE06 against r²SCAN": {"on_each_member's_sign": {"agree": 2, "disagree": 0, "too_close_to_tell": 1}, "on_each_pair's_order": {"agree": 3, "disagree": 0}, "mean_difference": 0.00667, "mean_absolute_difference_as_percent_of_the_mean_size": 1.3, "mean_absolute_difference_in_changes_between_members_as_percent_of_their_mean_size": 0.7}}}, {"quantity": "shift from free SiMe3(NEt2)'s C bonded to 3 H and Si, in eV", "methods_and_checks": ["Plane-wave PAW DFT in VASP 6.6.1, as the difference of total energies with and without a core hole, corrected on a surface for the hole's periodic images. Each functional takes the same structure, which r²SCAN+rVV10 in our DFT code relaxed, mostly from a learned potential's proposal. Each element's binding energies are tied to one measured line, so the functionals' agreement on their size shows little, and it's their changes between members that test them. The runs have a frozen core, and on our test molecules r²SCAN's 2p shifts of Al, Si, P and S were on average 6 to 7% larger than all-electron PySCF's, by up to 0.6 eV, and some metals' were off by as large a share or more. A small shift whose initial- and final-state parts nearly cancel can be off by a larger one. A member with unlike atoms of an element gives the sort that its note names. Unless the quantity names an element, that atom can be of another element from one member to the next, as the one that binds comes first. Outside metals each face has its own zero, its vacuum level, so a change of binding energy between faces includes that of their potentials, and spectra wouldn't show it as it stands. Members can differ in their site and coverage, and their own records have the known errors."], "members": [{"member": "bare Ru(0001)", "note": "1s of C in SiMe3(NEt2), bonded to 3 H and Si; counted from free SiMe3(NEt2)'s C bonded to 3 H and Si; its own record has a doubt; its sort is unchecked against measurements. With a hole in every cell the work function is under 2 eV, so the species probably draws too many electrons.", "r²SCAN": 0.58, "RPBE": 0.34, "PBEsol": 0.51}, {"member": "Ru(0001), with a quarter layer of O in hcp hollows (2×2)", "note": "1s of C in SiMe3(NEt2), bonded to 3 H and Si; the mean of 2 at -0.14 and 1 at -0.77 in r²SCAN; counted from free SiMe3(NEt2)'s C bonded to 3 H and Si; its own record has a doubt; its sort is unchecked against measurements. With a hole in every cell the work function is under 2 eV, so the species probably draws too many electrons.", "r²SCAN": -0.35, "RPBE": -0.41, "PBEsol": -0.3}, {"member": "bare Mo(110)", "note": "1s of C in SiMe3(NEt2), bonded to 3 H and Si; counted from free SiMe3(NEt2)'s C bonded to 3 H and Si; its sort is unchecked against measurements", "r²SCAN": -0.65, "RPBE": -0.83, "PBEsol": -0.68}, {"member": "bare W(110)", "note": "1s of C in SiMe3(NEt2), bonded to 3 H and Si; counted from free SiMe3(NEt2)'s C bonded to 3 H and Si; its sort is unchecked against measurements", "r²SCAN": -0.5, "RPBE": -0.69, "PBEsol": -0.58}, {"member": "hydroxylated α-Al₂O₃(0001), with 15.3 bridging OH per nm²", "note": "1s of C in SiMe3(NEt2) (which has no bond to the surface), bonded to 3 H and Si; counted from free SiMe3(NEt2)'s C bonded to 3 H and Si; its sort is unchecked against measurements", "r²SCAN": -0.6, "HSE06": -0.6, "PBEsol": -0.64}, {"member": "amorphous SiO₂ with 4.1 OH per nm²", "note": "1s of C in SiMe3(NEt2) (which has no bond to the surface), bonded to 3 H and Si; counted from free SiMe3(NEt2)'s C bonded to 3 H and Si; its sort is unchecked against measurements", "r²SCAN": -0.01, "HSE06": 0.0, "PBEsol": -0.06}, {"member": "α-cristobalite SiO₂(101) with 4.9 single silanols per nm²", "note": "1s of C in SiMe3(NEt2) (which has no bond to the surface), bonded to 3 H and Si; counted from free SiMe3(NEt2)'s C bonded to 3 H and Si; its sort is unchecked against measurements", "r²SCAN": -0.09, "HSE06": -0.09, "PBEsol": -0.15}], "agreement": {"margin": 0.1, "all methods": {"on_each_member's_sign": {"agree": 5, "disagree": 0, "too_close_to_tell": 2}, "on_each_pair's_order": {"agree": 17, "disagree": 0, "too_close_to_tell": 4}}, "PBEsol against r²SCAN": {"on_each_member's_sign": {"agree": 5, "disagree": 0, "too_close_to_tell": 2}, "on_each_pair's_order": {"agree": 17, "disagree": 0, "too_close_to_tell": 4}, "mean_difference": -0.04, "mean_absolute_difference_as_percent_of_the_mean_size": 13.7, "mean_absolute_difference_in_changes_between_members_as_percent_of_their_mean_size": 9.3}, "RPBE against r²SCAN": {"on_each_member's_sign": {"agree": 4, "disagree": 0}, "on_each_pair's_order": {"agree": 6, "disagree": 0}, "mean_difference": -0.167, "mean_absolute_difference_as_percent_of_the_mean_size": 32.2, "mean_absolute_difference_in_changes_between_members_as_percent_of_their_mean_size": 14.3}, "HSE06 against r²SCAN": {"on_each_member's_sign": {"agree": 1, "disagree": 0, "too_close_to_tell": 2}, "on_each_pair's_order": {"agree": 2, "disagree": 0, "too_close_to_tell": 1}, "mean_difference": 0.00333, "mean_absolute_difference_as_percent_of_the_mean_size": 1.4, "mean_absolute_difference_in_changes_between_members_as_percent_of_their_mean_size": 1.7}}}, {"quantity": "shift from free SiMe3(NEt2)'s C bonded to 3 H and C, in eV", "methods_and_checks": ["Plane-wave PAW DFT in VASP 6.6.1, as the difference of total energies with and without a core hole, corrected on a surface for the hole's periodic images. Each functional takes the same structure, which r²SCAN+rVV10 in our DFT code relaxed, mostly from a learned potential's proposal. Each element's binding energies are tied to one measured line, so the functionals' agreement on their size shows little, and it's their changes between members that test them. The runs have a frozen core, and on our test molecules r²SCAN's 2p shifts of Al, Si, P and S were on average 6 to 7% larger than all-electron PySCF's, by up to 0.6 eV, and some metals' were off by as large a share or more. A small shift whose initial- and final-state parts nearly cancel can be off by a larger one. A member with unlike atoms of an element gives the sort that its note names. Unless the quantity names an element, that atom can be of another element from one member to the next, as the one that binds comes first. Outside metals each face has its own zero, its vacuum level, so a change of binding energy between faces includes that of their potentials, and spectra wouldn't show it as it stands. Members can differ in their site and coverage, and their own records have the known errors."], "members": [{"member": "bare Ru(0001)", "note": "1s of C in SiMe3(NEt2), bonded to 3 H and C; counted from free SiMe3(NEt2)'s C bonded to 3 H and C; its own record has a doubt; its sort is unchecked against measurements. With a hole in every cell the work function is under 2 eV, so the species probably draws too many electrons.", "r²SCAN": 0.23, "RPBE": 0.06, "PBEsol": 0.2}, {"member": "Ru(0001), with a quarter layer of O in hcp hollows (2×2)", "note": "1s of C in SiMe3(NEt2), bonded to 3 H and C; the mean of 1 at -0.07 and 1 at -0.77 in r²SCAN; counted from free SiMe3(NEt2)'s C bonded to 3 H and C; its own record has a doubt; its sort is unchecked against measurements. With a hole in every cell the work function is under 2 eV, so the species probably draws too many electrons.", "r²SCAN": -0.42, "RPBE": -0.5, "PBEsol": -0.39}, {"member": "bare Mo(110)", "note": "1s of C in SiMe3(NEt2), bonded to 3 H and C; counted from free SiMe3(NEt2)'s C bonded to 3 H and C; its own record has a doubt; its sort is unchecked against measurements. With a hole in every cell the work function is under 2 eV, so the species probably draws too many electrons.", "r²SCAN": -0.01, "RPBE": -0.19, "PBEsol": -0.04}, {"member": "bare W(110)", "note": "1s of C in SiMe3(NEt2), bonded to 3 H and C; counted from free SiMe3(NEt2)'s C bonded to 3 H and C; its own record has a doubt; its sort is unchecked against measurements. With a hole in every cell the work function is under 2 eV, so the species probably draws too many electrons.", "r²SCAN": 0.17, "RPBE": -0.03, "PBEsol": 0.08}, {"member": "hydroxylated α-Al₂O₃(0001), with 15.3 bridging OH per nm²", "note": "1s of C in SiMe3(NEt2) (which has no bond to the surface), bonded to 3 H and C; counted from free SiMe3(NEt2)'s C bonded to 3 H and C; its sort is unchecked against measurements", "r²SCAN": -0.61, "HSE06": -0.61, "PBEsol": -0.65}, {"member": "amorphous SiO₂ with 4.1 OH per nm²", "note": "1s of C in SiMe3(NEt2) (which has no bond to the surface), bonded to 3 H and C; counted from free SiMe3(NEt2)'s C bonded to 3 H and C; its sort is unchecked against measurements", "r²SCAN": 0.5, "HSE06": 0.5, "PBEsol": 0.44}, {"member": "α-cristobalite SiO₂(101) with 4.9 single silanols per nm²", "note": "1s of C in SiMe3(NEt2) (which has no bond to the surface), bonded to 3 H and C; counted from free SiMe3(NEt2)'s C bonded to 3 H and C; its sort is unchecked against measurements", "r²SCAN": -0.02, "HSE06": -0.03, "PBEsol": -0.07}], "agreement": {"margin": 0.1, "all methods": {"on_each_member's_sign": {"agree": 3, "disagree": 0, "too_close_to_tell": 4}, "on_each_pair's_order": {"agree": 19, "disagree": 0, "too_close_to_tell": 2}}, "PBEsol against r²SCAN": {"on_each_member's_sign": {"agree": 4, "disagree": 0, "too_close_to_tell": 3}, "on_each_pair's_order": {"agree": 19, "disagree": 0, "too_close_to_tell": 2}, "mean_difference": -0.0386, "mean_absolute_difference_as_percent_of_the_mean_size": 16.8, "mean_absolute_difference_in_changes_between_members_as_percent_of_their_mean_size": 9.1}, "RPBE against r²SCAN": {"on_each_member's_sign": {"agree": 1, "disagree": 0, "too_close_to_tell": 3}, "on_each_pair's_order": {"agree": 5, "disagree": 0, "too_close_to_tell": 1}, "mean_difference": -0.158, "mean_absolute_difference_as_percent_of_the_mean_size": 75.9, "mean_absolute_difference_in_changes_between_members_as_percent_of_their_mean_size": 17.4}, "HSE06 against r²SCAN": {"on_each_member's_sign": {"agree": 2, "disagree": 0, "too_close_to_tell": 1}, "on_each_pair's_order": {"agree": 3, "disagree": 0}, "mean_difference": -0.00333, "mean_absolute_difference_as_percent_of_the_mean_size": 0.9, "mean_absolute_difference_in_changes_between_members_as_percent_of_their_mean_size": 0.9}}}, {"quantity": "shift from the substrate's own line, of a surface atom that the species has changed, in eV", "methods_and_checks": ["Plane-wave PAW DFT in VASP 6.6.1, as the difference of total energies with and without a core hole, corrected on a surface for the hole's periodic images. Each functional takes the same structure, which r²SCAN+rVV10 in our DFT code relaxed, mostly from a learned potential's proposal. Each element's binding energies are tied to one measured line, so the functionals' agreement on their size shows little, and it's their changes between members that test them. The runs have a frozen core, and on our test molecules r²SCAN's 2p shifts of Al, Si, P and S were on average 6 to 7% larger than all-electron PySCF's, by up to 0.6 eV, and some metals' were off by as large a share or more. A small shift whose initial- and final-state parts nearly cancel can be off by a larger one. A member with unlike atoms of an element gives the sort that its note names. Unless the quantity names an element, that atom can be of another element from one member to the next, as the one that binds comes first. Outside metals each face has its own zero, its vacuum level, so a change of binding energy between faces includes that of their potentials, and spectra wouldn't show it as it stands. Members can differ in their site and coverage, and their own records have the known errors."], "members": [{"member": "bare Ru(0001)", "note": "3d5/2 of surface Ru bonded to 9 Ru, and to N of the species; its sort is unchecked against measurements", "r²SCAN": -0.29, "RPBE": -0.28, "PBEsol": -0.24}, {"member": "Ru(0001), with a quarter layer of O in hcp hollows (2×2)", "note": "3d5/2 of surface Ru bonded to H and 9 Ru; its sort is unchecked against measurements", "r²SCAN": -0.45, "RPBE": -0.43, "PBEsol": -0.39}, {"member": "bare Mo(110)", "note": "3d5/2 of surface Mo bonded to 10 Mo, and to N of the species; its sort is unchecked against measurements", "r²SCAN": -0.11, "RPBE": -0.13, "PBEsol": -0.11}, {"member": "bare W(110)", "note": "4f7/2 of surface W bonded to 10 W, and to N of the species; its sort is unchecked against measurements", "r²SCAN": -0.12, "RPBE": -0.11, "PBEsol": -0.1}], "agreement": {"margin": 0.1, "all methods": {"on_each_member's_sign": {"agree": 3, "disagree": 0, "too_close_to_tell": 1}, "on_each_pair's_order": {"agree": 5, "disagree": 0, "too_close_to_tell": 1}}, "RPBE against r²SCAN": {"on_each_member's_sign": {"agree": 4, "disagree": 0}, "on_each_pair's_order": {"agree": 5, "disagree": 0, "too_close_to_tell": 1}, "mean_difference": 0.005, "mean_absolute_difference_as_percent_of_the_mean_size": 6.2, "mean_absolute_difference_in_changes_between_members_as_percent_of_their_mean_size": 10.1}, "PBEsol against r²SCAN": {"on_each_member's_sign": {"agree": 3, "disagree": 0, "too_close_to_tell": 1}, "on_each_pair's_order": {"agree": 5, "disagree": 0, "too_close_to_tell": 1}, "mean_difference": 0.0325, "mean_absolute_difference_as_percent_of_the_mean_size": 13.4, "mean_absolute_difference_in_changes_between_members_as_percent_of_their_mean_size": 17.6}}}, {"quantity": "Si 2p3/2 binding energy from the clean face's vacuum level, in eV", "methods_and_checks": ["Plane-wave PAW DFT in VASP 6.6.1, as the difference of total energies with and without a core hole, corrected on a surface for the hole's periodic images. Each functional takes the same structure, which r²SCAN+rVV10 in our DFT code relaxed, mostly from a learned potential's proposal. Each element's binding energies are tied to one measured line, so the functionals' agreement on their size shows little, and it's their changes between members that test them. The runs have a frozen core, and on our test molecules r²SCAN's 2p shifts of Al, Si, P and S were on average 6 to 7% larger than all-electron PySCF's, by up to 0.6 eV, and some metals' were off by as large a share or more. A small shift whose initial- and final-state parts nearly cancel can be off by a larger one. A member with unlike atoms of an element gives the sort that its note names. Unless the quantity names an element, that atom can be of another element from one member to the next, as the one that binds comes first. Outside metals each face has its own zero, its vacuum level, so a change of binding energy between faces includes that of their potentials, and spectra wouldn't show it as it stands. Members can differ in their site and coverage, and their own records have the known errors."], "members": [{"member": "hydroxylated α-Al₂O₃(0001), with 15.3 bridging OH per nm²", "note": "2p3/2 of Si in SiMe3(NEt2) (which has no bond to the surface), bonded to N and 3 C; its sort is unchecked against measurements", "r²SCAN": 105.15, "HSE06": 105.17, "PBEsol": 105.12}, {"member": "amorphous SiO₂ with 4.1 OH per nm²", "note": "2p3/2 of Si in SiMe3(NEt2) (which has no bond to the surface), bonded to N and 3 C; its sort is unchecked against measurements", "r²SCAN": 106.06, "HSE06": 106.09, "PBEsol": 106.02}, {"member": "α-cristobalite SiO₂(101) with 4.9 single silanols per nm²", "note": "2p3/2 of Si in SiMe3(NEt2) (which has no bond to the surface), bonded to N and 3 C; its sort is unchecked against measurements", "r²SCAN": 105.95, "HSE06": 105.97, "PBEsol": 105.91}], "agreement": {"margin": 0.1, "all methods": {"on_each_member's_sign": {"agree": 3, "disagree": 0}, "on_each_pair's_order": {"agree": 3, "disagree": 0}}, "HSE06 against r²SCAN": {"on_each_member's_sign": {"agree": 3, "disagree": 0}, "on_each_pair's_order": {"agree": 3, "disagree": 0}, "mean_difference": 0.0233, "mean_absolute_difference_as_percent_of_the_mean_size": 0.0, "mean_absolute_difference_in_changes_between_members_as_percent_of_their_mean_size": 1.1}, "PBEsol against r²SCAN": {"on_each_member's_sign": {"agree": 3, "disagree": 0}, "on_each_pair's_order": {"agree": 3, "disagree": 0}, "mean_difference": -0.0367, "mean_absolute_difference_as_percent_of_the_mean_size": 0.0, "mean_absolute_difference_in_changes_between_members_as_percent_of_their_mean_size": 1.1}}}, {"quantity": "N 1s binding energy from the clean face's vacuum level, in eV", "methods_and_checks": ["Plane-wave PAW DFT in VASP 6.6.1, as the difference of total energies with and without a core hole, corrected on a surface for the hole's periodic images. Each functional takes the same structure, which r²SCAN+rVV10 in our DFT code relaxed, mostly from a learned potential's proposal. Each element's binding energies are tied to one measured line, so the functionals' agreement on their size shows little, and it's their changes between members that test them. The runs have a frozen core, and on our test molecules r²SCAN's 2p shifts of Al, Si, P and S were on average 6 to 7% larger than all-electron PySCF's, by up to 0.6 eV, and some metals' were off by as large a share or more. A small shift whose initial- and final-state parts nearly cancel can be off by a larger one. A member with unlike atoms of an element gives the sort that its note names. Unless the quantity names an element, that atom can be of another element from one member to the next, as the one that binds comes first. Outside metals each face has its own zero, its vacuum level, so a change of binding energy between faces includes that of their potentials, and spectra wouldn't show it as it stands. Members can differ in their site and coverage, and their own records have the known errors."], "members": [{"member": "hydroxylated α-Al₂O₃(0001), with 15.3 bridging OH per nm²", "note": "1s of N in SiMe3(NEt2) (which has no bond to the surface), bonded to 2 C and Si; its sort is unchecked against measurements", "r²SCAN": 402.82, "HSE06": 402.87, "PBEsol": 402.96}, {"member": "amorphous SiO₂ with 4.1 OH per nm²", "note": "1s of N in SiMe3(NEt2) (which has no bond to the surface), bonded to 2 C and Si; its sort is unchecked against measurements", "r²SCAN": 404.31, "HSE06": 404.34, "PBEsol": 404.44}, {"member": "α-cristobalite SiO₂(101) with 4.9 single silanols per nm²", "note": "1s of N in SiMe3(NEt2) (which has no bond to the surface), bonded to 2 C and Si; its sort is unchecked against measurements", "r²SCAN": 403.97, "HSE06": 404.02, "PBEsol": 404.11}], "agreement": {"margin": 0.1, "all methods": {"on_each_member's_sign": {"agree": 3, "disagree": 0}, "on_each_pair's_order": {"agree": 3, "disagree": 0}}, "HSE06 against r²SCAN": {"on_each_member's_sign": {"agree": 3, "disagree": 0}, "on_each_pair's_order": {"agree": 3, "disagree": 0}, "mean_difference": 0.0433, "mean_absolute_difference_as_percent_of_the_mean_size": 0.0, "mean_absolute_difference_in_changes_between_members_as_percent_of_their_mean_size": 1.3}, "PBEsol against r²SCAN": {"on_each_member's_sign": {"agree": 3, "disagree": 0}, "on_each_pair's_order": {"agree": 3, "disagree": 0}, "mean_difference": 0.137, "mean_absolute_difference_as_percent_of_the_mean_size": 0.0, "mean_absolute_difference_in_changes_between_members_as_percent_of_their_mean_size": 0.7}}}, {"quantity": "C 1s binding energy from the clean face's vacuum level, in eV", "methods_and_checks": ["Plane-wave PAW DFT in VASP 6.6.1, as the difference of total energies with and without a core hole, corrected on a surface for the hole's periodic images. Each functional takes the same structure, which r²SCAN+rVV10 in our DFT code relaxed, mostly from a learned potential's proposal. Each element's binding energies are tied to one measured line, so the functionals' agreement on their size shows little, and it's their changes between members that test them. The runs have a frozen core, and on our test molecules r²SCAN's 2p shifts of Al, Si, P and S were on average 6 to 7% larger than all-electron PySCF's, by up to 0.6 eV, and some metals' were off by as large a share or more. A small shift whose initial- and final-state parts nearly cancel can be off by a larger one. A member with unlike atoms of an element gives the sort that its note names. Unless the quantity names an element, that atom can be of another element from one member to the next, as the one that binds comes first. Outside metals each face has its own zero, its vacuum level, so a change of binding energy between faces includes that of their potentials, and spectra wouldn't show it as it stands. Members can differ in their site and coverage, and their own records have the known errors."], "members": [{"member": "hydroxylated α-Al₂O₃(0001), with 15.3 bridging OH per nm²", "note": "1s of C in SiMe3(NEt2) (which has no bond to the surface), bonded to 2 H, N and C; its sort is unchecked against measurements", "r²SCAN": 290.03, "HSE06": 290.06, "PBEsol": 290.02}, {"member": "amorphous SiO₂ with 4.1 OH per nm²", "note": "1s of C in SiMe3(NEt2) (which has no bond to the surface), bonded to 3 H and Si; its sort is unchecked against measurements", "r²SCAN": 289.57, "HSE06": 289.59, "PBEsol": 289.57}, {"member": "α-cristobalite SiO₂(101) with 4.9 single silanols per nm²", "note": "1s of C in SiMe3(NEt2) (which has no bond to the surface), bonded to 3 H and Si; its sort is unchecked against measurements", "r²SCAN": 289.48, "HSE06": 289.5, "PBEsol": 289.49}]}]}